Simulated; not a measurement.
{"formula": "SnIBr", "space_group": "P3m1", "property": "spin–orbit splittings at the band edges", "method": {"name": "r²SCAN with spin–orbit coupling", "program": "our DFT code", "known_error": "In our tests on 11 semiconductors with no atom heavier than tellurium, r²SCAN's split-off energies were typically 5% under the measured ones (in Carrier and Wei, arXiv:cond-mat/0403409), while its gaps are usually too narrow, and its spin splittings have had only one test against measurement (Sakano et al., arXiv:1205.3005)."}, "notes": ["The bands, and so the gap, were made self-consistent with spin–orbit coupling, with no atom moved.", "Coordinates of k are in the reciprocal axes of the conventional cell.", "The remaining notes are on the crystal's structure and ground state.", "The gap of a halide in r²SCAN+rVV10 is typically 25 to 35% too narrow, by our tests.", "With spin–orbit coupling a gap in r²SCAN+rVV10 is usually too narrow, so it needn't be nearer the real one than the gap without."], "caution": "The crystal's structure or ground state is in some doubt; see the notes after the results.", "values": {"r²SCAN_gap_without_the_coupling_eV": 2.22, "r²SCAN_gap_with_the_coupling_eV": 2.06, "valence_top_at": "near k = (0.02, 0.02, 0.5)", "conduction_bottom_at": "near k = (0.01, 0, 0.5)", "valence_spin_splitting_meV": 41, "valence_spin_splitting_coefficient_α_eV_Å": 0.36, "conduction_spin_splitting_meV": 18, "conduction_spin_splitting_coefficient_α_eV_Å": 0.53}, "structure": {"cell": {"a": 4.391, "c": 6.656}, "sites": [["Sn", "1a", 0, 0, 0], ["I", "1b", "1/3", "2/3", 0.2864], ["Br", "1c", "2/3", "1/3", 0.7575]], "relaxed_in": "r²SCAN+rVV10", "starting_structure": "a calculated one from the Alexandria database"}, "ground_state": {"method": "r²SCAN+rVV10", "program": "our DFT code", "energy_above_hull_meV_per_atom": 38, "magnetic_order": "none"}, "repeats": [{"of": "a study of the band edges with spin–orbit coupling", "report": ["VASP calculated the crystal again in r²SCAN with spin–orbit coupling, self-consistently and with no atom moved. VASP's levels were taken at the k-points of our DFT code's edges. The bands without the coupling are our DFT code's, and so is the finding of which levels have opposed spins.", "Band gap with the coupling: 2.07 eV, indirect, from a point near k = (0.02, 0.02, 0.5) to a point near k = (0.01, 0, 0.5). At the conduction edge's k-point the direct gap is only 4.3 meV wider. Here k is in the reciprocal axes of the conventional cell.", "Without the coupling, the conduction edge at A has three levels within 1.06 eV. With it, the second pair of levels there lies 967 meV higher than the first, and the third 1.34 eV higher. The closest fit to one threefold level has a split-off energy of 604 meV. That doesn't count as a value, since levels so far apart may be unrelated, and fit by chance.", "Without the coupling, the valence edge isn't a threefold level that lies clear of the other bands, so it gets no split-off energy.", "Spins at the valence edge: the band's two branches lie 41 meV apart. The edge lies 0.060 Å⁻¹ from A, where time reversal makes them meet, and 9.4 meV higher than the band there. Near A they part by 2αk, with a linear coefficient α of 0.36 eV Å across [0 0 1] and next to nothing along it.", "Spins at the conduction edge: the band's two branches lie 17 meV apart. The edge lies 0.017 Å⁻¹ from A, where time reversal makes them meet, and 4.6 meV lower than the band there. Near A they part by 2αk, with a linear coefficient α of 0.50 eV Å across [0 0 1] and next to nothing along it."]}], "notes_on_the_results": {"notes": ["Without the coupling, the conduction edge at A has three levels within 1.06 eV. With it, the second pair of levels there lies 960 meV higher than the first, and the third 1.33 eV higher. The closest fit to one threefold level has a split-off energy of 601 meV. That doesn't count as a value, since levels so far apart may be unrelated, and fit by chance.", "Without the coupling, the valence edge isn't a threefold level that lies clear of the other bands, so it gets no split-off energy.", "Spins at the valence edge: the band's two branches lie 41 meV apart. The edge lies 0.060 Å⁻¹ from A, where time reversal makes them meet, and 9.5 meV higher than the band there. Near A they part by 2αk, with a linear coefficient α of 0.36 eV Å across [0 0 1] and next to nothing along it. The spins circle round the point at right angles to k, in Rashba's pattern. Their component along any one axis makes up at most 50% of their squared length, with each direction of k weighted by its splitting squared. Rashba's pattern makes up 100% of the spins' squared length, with the same weights.", "Spins at the conduction edge: the band's two branches lie 18 meV apart. The edge lies 0.017 Å⁻¹ from A, where time reversal makes them meet, and 5.0 meV lower than the band there. Near A they part by 2αk, with a linear coefficient α of 0.53 eV Å across [0 0 1] and next to nothing along it. The spins circle round the point at right angles to k, in Rashba's pattern. Their component along any one axis makes up at most 50% of their squared length, with each direction of k weighted by its splitting squared. Rashba's pattern makes up 100% of the spins' squared length, with the same weights.", "The remaining notes are on the crystal's structure and ground state.", "The crystal lies 38 meV per atom above another structure of this formula, one from the Materials Project in space group Pnma."]}, "run_times": {"this_property": ["Our DFT code, r²SCAN single point, 2 runs (3 atoms): 6 s (108 k-points) and 10 s (450 k-points) on 4 vCPUs (Intel Xeon).", "Our DFT code, r²SCAN single point with band energies, 2 runs (3 atoms, 108 k-points): 5 s (bands at 17 k-points) and 9 s (bands at 69 k-points) on 4 vCPUs (Intel Xeon).", "Our DFT code, r²SCAN+SOC single point with band energies (3 atoms, 108 k-points, with a search for the band edges over many further k-points): 26 s on 4 vCPUs (Intel Xeon).", "Together these used 3.7 vCPU-minutes."]}}